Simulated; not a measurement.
{"formula": "Sr8RhGa2", "space_group": "C2/m", "property": "a calculation that gave no result", "of": {"calculation": "a calculation of field gradients", "settings": {"element": "Ga", "spin_orbit": false}}, "method": {"name": "a calculation of field gradients, for the crystal as relaxed in r²SCAN", "program": "dft"}, "notes": ["The remaining notes are on the crystal's structure and ground state.", "r²SCAN can give a metal moments that are too large, or that the real one lacks, and can choose the wrong order."], "caution": "The crystal's structure or ground state is in some doubt; see the notes after the results.", "structure": {"cell": {"a": 19.743, "b": 5.629, "c": 7.601, "beta": 108.07}, "sites": [["Sr", "4i", 0.0921, 0, 0.4151], ["Sr", "4i", 0.1599, 0, 0.9558], ["Sr", "4i", 0.2909, 0, 0.6904], ["Sr", "4i", 0.4677, 0, 0.195], ["Rh", "2a", 0, 0, 0], ["Ga", "4i", 0.3164, 0, 0.291]], "relaxed_in": "r²SCAN", "starting_structure": "a calculated one from the Alexandria database"}, "ground_state": {"method": "r²SCAN", "program": "dft", "energy_above_hull_meV_per_atom": 88, "magnetic_order": "antiferromagnetic"}, "notes_on_the_results": {"notes": ["The electrons settled in another state when they were calculated again.", "The remaining notes are on the crystal's structure and ground state.", "The ground state leaves out spin–orbit coupling, which is strong on Rh, and can change or remove the moments, and with them the order and any gap."]}, "run_times": {"this_calculation": ["r²SCAN single point with electric field gradients, 3 runs (22 atoms, spin-polarised): from 7.0 min (140 k-points) to 18 min (252 k-points) on 16 vCPUs, summing to 32 min."]}}